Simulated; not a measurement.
{"case": "B in place of Ge or Si at the interface of SiO₂ on Si₀.₅Ge₀.₅(001)", "method": "The results below are calculated by density functional theory, and not measured. Each follows the name of its functional. The learned potential PET-MAD relaxed 355 starting structures. From its lowest and displacements of the best, r²SCAN in our DFT code (PAW, 500 eV, Gaussian smearing of 0.1 eV) relaxed 33 to 0.02 eV/Å on a shifted 3×3 k-mesh, and gave the listed sites' values on 5×5. The slab has a dipole correction. Its two ends are held, at the distance that PET-MAD's relaxation or else the clean cell gave, unless r²SCAN's stress across it was over 0.3 GPa and so reset that. HSE06, also in our DFT code, ran on the whole cell at r²SCAN's structures. Its value is its difference from r²SCAN on 3×3, added to r²SCAN's. Taking that on 2×2 instead moves the energies and shifts that are given by up to 0.03 eV. For 1 of HSE06's sites our DFT code warned that a state with a gap or unpaired electrons might lie lower, which wasn't pursued. For the lower density, only each region's lowest site, and any undistorted rival of a distorted one, were relaxed again by r²SCAN in a wider cell, with spin where they had it and values on 3×3. The meshes leave a change of under about 0.03 eV between the densities unresolved. A site has spin only where a moment is given. Nothing has spin–orbit coupling.", "check_against_measurements": "This method failed its check against measurements: at Si/SiO₂, r²SCAN missed six segregation energies from silicon's interior by 0.46 eV (root mean square), binding all five donors and acceptors 0.4 to 0.5 eV too weakly, and HSE06 did no better. Four energies that involve the oxide's interior put the dopant 2.5 to 4.6 eV too high there, and five potential steps missed measured changes in the band offset, mostly at unknown densities of dopant, by 1.06 eV, against 0.64 eV for guessing no change. No measurement tested the offsets themselves, which site is lowest, or any interface but SiO₂ on Si and on SiC.", "numerical_checks": "In 13 cases at insulators, r²SCAN single points in VASP came within 0.06 eV of our DFT code's for one segregation energy each and any shift, and a finer k-mesh moved those by up to 0.03 eV. A longer search found one lower site for that energy, of N by 0.18 eV, and a form of Se in Si that only a dense sheet can take.", "limits": "This is one ordered interface at 0 K, with one dopant atom in each cell. It has no steps, dislocations, vacancies, clusters or second phases, which can dominate a real sample, and nothing tests whether so much of the dopant would dissolve.", "interface": "Calculated figures here are r²SCAN's, unless another method is named. The slab has 30 Å of Si₀.₅Ge₀.₅(001), at r²SCAN's lattice constant (a = 5.549 Å), under 16 Å of SiO₂. The Si₀.₅Ge₀.₅ is an ordered stand-in for the random alloy, in which every atom has two Ge and two Si neighbours. Its top plane was made of pure Si, so that no Ge bonds to O. The oxide is one small network of SiO₄ tetrahedra, of about 2.2 g/cm³ on average, which stands in for the glass but repeats with the cell. The middle of its widest cage is about 3.0 Å from the nearest atom. No bond dangles, and hydrogen closes both outer faces. The cell has four Si atoms that bond both to O and to the semiconductor, with which they are counted. They lie in one plane, and each has two O neighbours. Two O atoms each bridge two of them. It is from 144 networks that were annealed by switching bonds under a model of springs. Of the denser ones, the learned potential PET-MAD picked and annealed four of low energy, and r²SCAN's energies chose among those. A real interface has many local structures, and this is only one. It was relaxed in r²SCAN with its top free, and its outer atoms at both ends are held from then on. Two dozen coolings of 3 ps with PET-MAD, which began at 700 to 1900 K, all returned to it.", "definitions": "The segregation energy is that of the cell with B on the lowest site found at the interface, less that with it on the lowest found in one side's interior, both in place of Ge or Si. It is negative where the dopant prefers the interface, which reaches from about 3.9 Å under the boundary to 3.4 Å over it. The boundary is the height at which Si₀.₅Ge₀.₅, below, meets SiO₂. The energies in sites count from that lowest site at the interface. Every cell is neutral and has one dopant, so in an interior too the dopants form a sheet. Its carriers can pass to the other side, 1 to 2 nm away, so that reference isn't a bulk crystal's at a set Fermi level. The shift, or potential step, is the rise that the dopant gives to the bands of SiO₂ against those of Si₀.₅Ge₀.₅, from the electrostatic potential at each side's deep atoms. B was also tried in place of O or as an interstitial, with DFT only where the potential put that near the lowest. Sites that replace different atoms are compared at the chemical potentials that the crystals Si, Ge and SiO₂ set, which is the oxygen-poor limit, with silica or germania in the quartz form.", "warnings": ["Some of these results are doubtful; see the notes after them."], "dopant_density_in_1e14_per_cm2": 1.62, "segregation_energy_eV": {"from the interior of Si₀.₅Ge₀.₅": {"r2SCAN": -0.27, "HSE06": -0.23}, "from the interior of SiO₂": {"r2SCAN": null, "HSE06": null}}, "potential_step_eV": {"r2SCAN": 0.55, "HSE06": 0.54}, "lowest_site_at_the_interface": {"relaxed_in": "r2SCAN", "place": "the second atomic layer of Si₀.₅Ge₀.₅", "sort": "in place of Ge", "height_over_the_boundary_A": -1.8, "neighbours": "3 Si at 2.07 to 2.08 Å and 1 Ge at 2.16 Å", "replaces_atom": 6}, "partition_energy_eV": {"inside SiO₂ less inside Si₀.₅Ge₀.₅": {"r2SCAN": null, "HSE06": null}}, "at_a_lower_density_in_r2SCAN": {"dopant_density_in_1e14_per_cm2": 0.81, "segregation_energy_eV": {"from the interior of Si₀.₅Ge₀.₅": -0.35, "from the interior of SiO₂": null}, "potential_step_eV": 0.39, "neighbours_at_the_interface": "3 Si at 2.04 to 2.06 Å and 1 Ge at 2.16 Å"}, "sites": [{"relaxed_in": "r2SCAN", "place": "the interior of Si₀.₅Ge₀.₅", "sort": "in place of Si", "height_over_the_boundary_A": -14.3, "neighbours": "2 Si at 2.09 Å and 2 Ge at 2.16 Å", "replaces_atom": 42, "counts_as_the_interface": false, "energy_eV": {"r2SCAN": 0.27, "HSE06": 0.23}}, {"relaxed_in": "r2SCAN", "place": "the interior of Si₀.₅Ge₀.₅", "sort": "in place of Ge", "height_over_the_boundary_A": -12.9, "neighbours": "2 Si at 2.10 Å and 2 Ge at 2.16 Å", "replaces_atom": 38, "counts_as_the_interface": false, "energy_eV": {"r2SCAN": 0.29}}, {"relaxed_in": "r2SCAN", "place": "the sixth atomic layer of Si₀.₅Ge₀.₅", "sort": "in place of Ge", "height_over_the_boundary_A": -7.4, "neighbours": "2 Si at 2.09 Å and 2 Ge at 2.16 Å", "replaces_atom": 23, "counts_as_the_interface": false, "energy_eV": {"r2SCAN": 0.29}, "raises_the_upper_ends_levels_against_the_lowers_by_eV": {"r2SCAN": 0.19}}, {"relaxed_in": "r2SCAN", "place": "the third atomic layer of Si₀.₅Ge₀.₅", "sort": "in place of Si", "height_over_the_boundary_A": -3.3, "neighbours": "2 Si at 2.08 to 2.09 Å and 2 Ge at 2.14 to 2.16 Å", "replaces_atom": 10, "counts_as_the_interface": true, "energy_eV": {"r2SCAN": 0.26}, "potential_step_eV": {"r2SCAN": 0.34}}, {"relaxed_in": "r2SCAN", "place": "the second atomic layer of Si₀.₅Ge₀.₅", "sort": "in place of Si", "height_over_the_boundary_A": -1.9, "neighbours": "3 Si at 2.08 Å and 1 Ge at 2.16 Å", "replaces_atom": 5, "counts_as_the_interface": true, "energy_eV": {"r2SCAN": 0.07, "HSE06": 0.05}, "potential_step_eV": {"r2SCAN": 0.58, "HSE06": 0.57}}, {"relaxed_in": "r2SCAN", "place": "the second atomic layer of Si₀.₅Ge₀.₅", "sort": "in place of Ge", "height_over_the_boundary_A": -1.8, "neighbours": "3 Si at 2.07 to 2.08 Å and 1 Ge at 2.16 Å", "replaces_atom": 6, "counts_as_the_interface": true, "energy_eV": {"r2SCAN": 0.0, "HSE06": 0.0}, "potential_step_eV": {"r2SCAN": 0.55, "HSE06": 0.54}}, {"relaxed_in": "r2SCAN", "place": "the second atomic layer of Si₀.₅Ge₀.₅", "sort": "in place of Si", "height_over_the_boundary_A": -1.8, "neighbours": "3 Si at 2.08 to 2.11 Å and 1 Ge at 2.16 Å", "replaces_atom": 8, "counts_as_the_interface": true, "energy_eV": {"r2SCAN": 0.21}, "potential_step_eV": {"r2SCAN": 0.64}}, {"relaxed_in": "r2SCAN", "place": "the second atomic layer of Si₀.₅Ge₀.₅", "sort": "in place of Ge", "height_over_the_boundary_A": -1.8, "neighbours": "3 Si at 2.07 to 2.10 Å and 1 Ge at 2.15 Å", "replaces_atom": 7, "counts_as_the_interface": true, "energy_eV": {"r2SCAN": 0.08}, "potential_step_eV": {"r2SCAN": 0.65}}, {"relaxed_in": "r2SCAN", "place": "the first atomic layer of Si₀.₅Ge₀.₅", "sort": "in place of Si", "height_over_the_boundary_A": -0.4, "neighbours": "2 O at 1.38 Å and 1 Si at 2.17 Å", "replaces_atom": 1, "counts_as_the_interface": true, "energy_eV": {"r2SCAN": 0.58}, "potential_step_eV": {"r2SCAN": 0.32}}, {"relaxed_in": "r2SCAN", "place": "the interior of SiO₂", "sort": "in place of Si", "height_over_the_boundary_A": 7.0, "neighbours": "4 O at 1.44 to 1.49 Å", "replaces_atom": 101, "moment_muB": {"r2SCAN": 0.5}, "counts_as_the_interface": false, "energy_eV": {"r2SCAN": 3.09}, "raises_the_upper_ends_levels_against_the_lowers_by_eV": {"r2SCAN": 2.84}}, {"relaxed_in": "r2SCAN", "place": "the interior of SiO₂", "sort": "in place of Si", "height_over_the_boundary_A": 7.0, "neighbours": "4 O at 1.44 to 1.47 Å", "replaces_atom": 101, "moment_muB": {"r2SCAN": 0.5}, "counts_as_the_interface": false, "energy_eV": {"r2SCAN": 3.08}, "raises_the_upper_ends_levels_against_the_lowers_by_eV": {"r2SCAN": 2.7}}, {"relaxed_in": "r2SCAN", "place": "the interior of SiO₂", "sort": "in place of O", "height_over_the_boundary_A": 8.1, "neighbours": "1 O at 1.57 Å and 2 Si at 1.94 to 1.95 Å", "replaces_atom": 144, "moved_off_that_site_A": 1.1, "largest_move_of_another_atom_A": 0.7, "moment_muB": {"r2SCAN": 1.0}, "counts_as_the_interface": false, "energy_eV": {"r2SCAN": 2.43}, "raises_the_upper_ends_levels_against_the_lowers_by_eV": {"r2SCAN": -0.87}}], "change_in_an_electrons_potential_energy": {"about": "In r²SCAN, with the dopant on that lowest site: the median over the other atoms in slices of 4 Å, against the deep atoms of Si₀.₅Ge₀.₅.", "height_over_the_boundary_A": [-29, -25, -22, -18, -14, -10, -6, -2, 2, 6, 10, 14], "eV": [-0.01, -0.01, 0.0, 0.01, 0.04, 0.11, 0.27, 0.5, 0.56, 0.54, 0.55, 0.55]}, "why_null": ["For r²SCAN's segregation energy from SiO₂, HSE06's segregation energy from SiO₂, r²SCAN's partition energy, HSE06's partition energy and the lower density's energy from SiO₂: inside SiO₂ the dopant trades charge with Si₀.₅Ge₀.₅, so that its energy there is largely that of charging the slab, and depends on its depth."], "structures": {"about": "Cartesian positions in Å, both relaxed in r²SCAN. The doped one has the lowest site at the interface, and began from PET-MAD's relaxed structure. Atoms count from 1.", "cell": [[7.8476, 0.0, 0.0], [0.0, 7.8476, 0.0], [0.0, 0.0, 60.2923]], "boundary_z": 37.01, "held_atoms": [81, 82, 83, 84, 85, 86, 87, 88, 89, 90, 91, 92, 93, 94, 95, 96, 100, 104, 105, 116, 118, 119, 120, 121, 128, 129, 136, 147, 151, 164], "clean": ["Si 3.935 1.485 36.465", "Si 3.934 6.178 36.492", "Si 0.022 1.631 36.516", "Si 7.799 6.354 36.513", "Si 5.907 1.876 35.210", "Ge 5.880 5.977 35.155", "Ge 1.969 1.931 35.192", "Si 1.937 5.871 35.258", "Ge 5.925 3.896 33.881", "Si 5.856 0.029 33.719", "Ge 1.991 7.792 33.775", "Si 1.926 3.933 33.876", "Ge 3.903 3.900 32.489", "Si 3.929 0.024 32.372", "Ge 7.838 7.802 32.385", "Si 0.021 3.930 32.461", "Si 3.930 1.968 31.041", "Ge 3.905 5.878 31.046", "Ge 7.832 1.985 31.045", "Si 0.022 5.831 31.035", "Si 5.863 1.946 29.663", "Ge 5.907 5.883 29.653", "Ge 1.979 1.999 29.646", "Si 1.946 5.841 29.654", "Ge 5.908 3.891 28.256", "Si 5.863 0.013 28.283", "Ge 1.985 7.820 28.283", "Si 1.940 3.941 28.245", "Ge 3.904 3.894 26.869", "Si 3.944 0.013 26.889", "Ge 7.826 7.821 26.893", "Si 0.017 3.939 26.867", "Si 3.944 1.930 25.491", "Ge 3.903 5.905 25.492", "Ge 7.826 1.972 25.492", "Si 0.017 5.866 25.491", "Si 5.866 1.933 24.104", "Ge 5.906 5.907 24.102", "Ge 1.983 1.974 24.104", "Si 1.941 5.864 24.106", "Ge 5.907 3.897 22.720", "Si 5.865 0.016 22.711", "Ge 1.983 7.820 22.713", "Si 1.941 3.939 22.720", "Ge 3.901 3.898 21.332", "Si 3.943 0.016 21.325", "Ge 7.826 7.822 21.326", "Si 0.019 3.939 21.331", "Si 3.942 1.939 19.941", "Ge 3.902 5.902 19.941", "Ge 7.826 1.980 19.941", "Si 0.019 5.861 19.941", "Si 5.865 1.939 18.554", "Ge 5.906 5.903 18.552", "Ge 1.982 1.981 18.552", "Si 1.941 5.862 18.554", "Ge 5.907 3.898 17.164", "Si 5.864 0.017 17.167", "Ge 1.983 7.822 17.166", "Si 1.940 3.941 17.165", "Ge 3.901 3.900 15.779", "Si 3.943 0.017 15.777", "Ge 7.824 7.824 15.780", "Si 0.019 3.941 15.776", "Si 3.941 1.941 14.391", "Ge 3.903 5.904 14.390", "Ge 7.827 1.979 14.390", "Si 0.017 5.865 14.391", "Si 5.864 1.942 13.008", "Ge 5.907 5.904 12.999", "Ge 1.983 1.980 12.999", "Si 1.940 5.866 13.008", "Ge 5.915 3.896 11.613", "Si 5.855 0.023 11.621", "Ge 1.991 7.820 11.613", "Si 1.932 3.947 11.621", "Ge 3.897 3.902 10.248", "Si 3.947 0.019 10.216", "Ge 7.821 7.825 10.248", "Si 0.023 3.943 10.216", "Si 3.924 1.962 8.850", "Ge 3.924 5.886 8.850", "Ge 0.000 1.962 8.850", "Si 0.000 5.886 8.850", "Si 5.886 1.962 7.463", "Ge 5.886 5.886 7.463", "Ge 1.962 1.962 7.463", "Si 1.962 5.886 7.463", "H 5.886 0.808 6.528", "H 5.886 3.116 6.528", "H 5.886 4.697 6.500", "H 5.886 7.075 6.500", "H 1.962 3.151 6.500", "H 1.962 0.773 6.500", "H 1.962 7.040 6.528", "H 1.962 4.732 6.528", "Si 3.317 4.917 39.231", "Si 2.543 6.625 47.849", "Si 4.702 6.402 43.521", "Si 1.276 5.886 52.466", "Si 2.407 2.810 44.075", "Si 6.101 1.882 45.882", "Si 5.127 5.834 49.516", "Si 1.563 0.877 51.573", "Si 4.183 4.765 52.261", "Si 7.362 7.456 44.523", "Si 4.293 2.177 39.441", "Si 2.154 5.763 45.045", "Si 3.389 7.517 41.107", "Si 3.296 1.524 46.653", "Si 0.172 6.763 49.862", "Si 5.273 3.320 43.318", "Si 0.854 0.900 42.207", "Si 5.178 2.858 48.457", "Si 0.302 4.100 38.575", "Si 4.535 1.782 51.199", "Si 6.879 2.539 40.665", "H 0.487 5.499 53.637", "H 5.272 0.819 52.019", "H 4.815 5.151 53.525", "H 0.978 2.011 52.295", "O 3.849 2.551 43.381", "O 1.325 2.146 43.108", "O 6.036 3.032 44.728", "O 1.849 4.416 38.824", "O 2.557 5.582 46.606", "O 3.882 6.501 48.743", "O 3.007 1.284 50.965", "O 4.755 5.722 51.084", "O 6.176 2.803 42.092", "O 2.504 0.290 47.296", "O 5.855 1.844 39.630", "O 2.329 2.160 45.544", "O 5.380 4.380 48.894", "O 4.597 7.319 42.179", "O 0.367 5.742 51.118", "O 0.260 1.508 40.841", "O 7.404 3.920 40.001", "O 7.552 0.121 43.010", "O 7.289 0.845 45.562", "O 0.726 6.501 44.964", "O 0.561 0.410 50.374", "O 3.892 2.276 37.886", "O 5.930 6.730 44.507", "O 3.322 6.622 44.335", "O 2.057 4.368 44.255", "O 1.745 7.447 52.578", "O 3.289 6.204 40.185", "O 1.200 6.335 48.694", "O 6.322 2.523 47.353", "O 2.573 4.925 52.368", "O 7.542 5.377 37.798", "O 0.031 0.067 37.059", "O 2.003 7.670 41.910", "O 5.282 1.914 49.764", "O 6.485 6.703 49.354", "O 0.110 2.722 37.735", "O 4.013 3.675 40.016", "O 3.507 1.010 40.217", "O 4.687 1.076 45.939", "O 4.097 5.304 37.863", "O 3.887 7.760 36.923", "O 4.933 4.870 43.086", "O 4.521 3.218 51.947", "O 3.714 2.624 47.778"], "doped": ["Si 3.969 1.494 36.547", "Si 4.200 6.190 36.436", "Si 0.014 1.603 36.613", "Si 7.581 6.307 36.466", "Si 5.925 1.979 35.291", "B 5.901 6.069 35.269", "Ge 1.977 1.906 35.264", "Si 1.965 5.884 35.380", "Ge 5.945 4.196 34.188", "Si 5.875 -0.113 34.042", "Ge 2.009 7.762 33.883", "Si 1.944 3.956 34.010", "Ge 3.975 3.942 32.692", "Si 4.006 0.015 32.564", "Ge 7.797 7.806 32.572", "Si -0.011 3.990 32.661", "Si 3.989 1.987 31.272", "Ge 3.921 5.892 31.223", "Ge 7.805 2.018 31.279", "Si 0.035 5.854 31.206", "Si 5.879 1.962 29.847", "Ge 5.919 5.899 29.828", "Ge 1.994 2.021 29.908", "Si 1.962 5.870 29.837", "Ge 5.922 3.903 28.443", "Si 5.876 0.032 28.471", "Ge 1.999 7.861 28.498", "Si 1.954 3.946 28.466", "Ge 3.909 3.904 27.074", "Si 3.950 0.039 27.092", "Ge 7.846 7.843 27.096", "Si 0.038 3.949 27.072", "Si 3.954 1.947 25.687", "Ge 3.907 5.922 25.703", "Ge 7.839 1.988 25.690", "Si 0.036 5.882 25.700", "Si 5.877 1.949 24.305", "Ge 5.917 5.921 24.318", "Ge 1.993 1.989 24.301", "Si 1.952 5.877 24.307", "Ge 5.916 3.915 22.924", "Si 5.874 0.027 22.917", "Ge 1.993 7.833 22.913", "Si 1.950 3.953 22.918", "Ge 3.912 3.911 21.532", "Si 3.953 0.026 21.527", "Ge 7.833 7.831 21.528", "Si 0.027 3.953 21.531", "Si 3.951 1.950 20.141", "Ge 3.910 5.913 20.139", "Ge 7.832 1.991 20.142", "Si 0.026 5.872 20.138", "Si 5.872 1.948 18.752", "Ge 5.913 5.912 18.749", "Ge 1.989 1.990 18.753", "Si 1.948 5.871 18.751", "Ge 5.913 3.907 17.360", "Si 5.870 0.026 17.363", "Ge 1.989 7.832 17.363", "Si 1.946 3.949 17.362", "Ge 3.906 3.906 15.974", "Si 3.948 0.024 15.973", "Ge 7.830 7.831 15.975", "Si 0.025 3.947 15.972", "Si 3.945 1.947 14.585", "Ge 3.907 5.910 14.585", "Ge 7.831 1.985 14.584", "Si 0.021 5.871 14.586", "Si 5.868 1.946 13.201", "Ge 5.910 5.908 13.193", "Ge 1.987 1.984 13.192", "Si 1.944 5.870 13.201", "Ge 5.918 3.899 11.805", "Si 5.858 0.027 11.813", "Ge 1.994 7.823 11.805", "Si 1.934 3.951 11.813", "Ge 3.899 3.902 10.439", "Si 3.949 0.020 10.407", "Ge 7.823 7.826 10.439", "Si 0.025 3.944 10.407", "Si 3.924 1.962 9.040", "Ge 3.924 5.886 9.040", "Ge 0.000 1.962 9.040", "Si 0.000 5.886 9.040", "Si 5.886 1.962 7.653", "Ge 5.886 5.886 7.653", "Ge 1.962 1.962 7.653", "Si 1.962 5.886 7.653", "H 5.886 0.808 6.718", "H 5.886 3.116 6.718", "H 5.886 4.697 6.690", "H 5.886 7.075 6.690", "H 1.962 3.151 6.690", "H 1.962 0.773 6.690", "H 1.962 7.040 6.718", "H 1.962 4.732 6.718", "Si 3.370 5.020 39.147", "Si 2.549 6.613 47.846", "Si 4.709 6.398 43.542", "Si 1.276 5.886 52.466", "Si 2.443 2.790 44.055", "Si 6.130 1.869 45.891", "Si 5.130 5.827 49.516", "Si 1.563 0.877 51.573", "Si 4.183 4.765 52.261", "Si 7.380 7.443 44.536", "Si 4.287 2.272 39.503", "Si 2.162 5.738 45.048", "Si 3.421 7.556 41.110", "Si 3.315 1.507 46.641", "Si 0.174 6.762 49.860", "Si 5.313 3.320 43.330", "Si 0.870 0.873 42.192", "Si 5.184 2.851 48.455", "Si 0.356 4.128 38.565", "Si 4.535 1.782 51.199", "Si 6.935 2.586 40.667", "H 0.487 5.499 53.637", "H 5.272 0.819 52.019", "H 4.815 5.151 53.525", "H 0.978 2.011 52.295", "O 3.896 2.537 43.381", "O 1.378 2.125 43.068", "O 6.079 3.016 44.734", "O 1.882 4.608 38.687", "O 2.560 5.558 46.612", "O 3.886 6.493 48.742", "O 3.007 1.284 50.965", "O 4.755 5.722 51.084", "O 6.226 2.849 42.093", "O 2.519 0.274 47.282", "O 5.868 1.997 39.609", "O 2.353 2.130 45.520", "O 5.381 4.372 48.895", "O 4.604 7.302 42.195", "O 0.367 5.742 51.118", "O 0.243 1.472 40.835", "O 7.561 3.947 40.044", "O 7.578 0.114 43.027", "O 7.319 0.829 45.581", "O 0.727 6.463 44.966", "O 0.562 0.409 50.373", "O 3.811 2.260 37.966", "O 5.938 6.738 44.522", "O 3.324 6.616 44.350", "O 2.085 4.345 44.249", "O 1.745 7.447 52.578", "O 3.377 6.343 40.057", "O 1.204 6.336 48.692", "O 6.338 2.515 47.362", "O 2.573 4.925 52.368", "O 7.432 5.280 37.738", "O -0.087 0.017 37.058", "O 2.002 7.627 41.873", "O 5.281 1.909 49.764", "O 6.488 6.698 49.352", "O 0.229 2.673 37.834", "O 3.964 3.779 40.019", "O 3.560 1.130 40.364", "O 4.714 1.065 45.939", "O 4.249 5.292 37.811", "O 4.032 7.757 36.922", "O 4.947 4.865 43.121", "O 4.521 3.218 51.947", "O 3.725 2.612 47.765"]}, "notes_on_the_results": {"warnings": ["The doped cell has a partly filled band. So its step includes the band bending in Si₀.₅Ge₀.₅ by any carriers that balance the dopant's charge, and isn't a change in the band offset."]}, "run_times": ["r²SCAN relaxation in our DFT code, 34 runs (165 to 330 atoms): 161 to 1,821 s each on 16 vCPUs (AMD EPYC).", "search of the dopant's sites with the learned potential PET-MAD (165 atoms): 587 s on 16 vCPUs (Intel Xeon).", "r²SCAN single point in our DFT code, 29 runs (2 to 165 atoms): 6 to 355 s each on 16 vCPUs (AMD EPYC).", "run in our DFT code that needed a larger machine, 6 runs (165 atoms): 610 to 2,360 s each on 16 vCPUs (AMD EPYC).", "r²SCAN relaxation in our DFT code, 8 runs (165 to 330 atoms): 255 to 1,462 s each on 32 vCPUs (AMD EPYC).", "r²SCAN single point in our DFT code, 6 runs (165 to 330 atoms): 165 to 853 s each on 32 vCPUs (AMD EPYC).", "HSE06 single point in our DFT code, 4 runs (165 atoms): 211 to 247 s each on 32 vCPUs (AMD EPYC).", "HSE06 single point in our DFT code, 6 runs (2 to 165 atoms): 6 to 212 s each on 16 vCPUs (AMD EPYC).", "r²SCAN band edges of a bulk crystal in our DFT code, 2 runs (8 atoms): 5 to 12 s each on 16 vCPUs (AMD EPYC).", "HSE06 band edges of a bulk crystal in our DFT code (8 atoms): 25 s on 16 vCPUs (AMD EPYC)."]}